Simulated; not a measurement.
{"material": "amorphous Ga₁₁Sb₇Se₈₂", "family": "selector and phase-change alloys", "design": {"base": "Se", "second": "Sb", "second_percent": 7, "third": "Ga", "third_percent": 11, "fourth": null, "fourth_percent": 0}, "nominal_atomic_percent": {"Ga": 11.0, "Sb": 7.0, "Se": 82.0}, "method": "A learned potential (a NEP) made 4 melts of about 100 atoms at 1400 K. The DFT code then cooled them on r²SCAN+rVV10's own forces, from 1200 to 300 K at 14 K/ps under 0.3 GPa, at Γ, with large-core PAW datasets, a cutoff of 300 eV, a smearing of 0.15 eV, steps of 10 fs and a loose convergence of the electrons. It then relaxed the atoms and the volume at 0 K, with its usual datasets. The load was chosen to bring six trial glasses near their measured densities when a learned potential cooled them. So fast a quench leaves more disorder than a real glass has, and the composition may really crystallise or unmix. The DFT code calculated the cells in r²SCAN+rVV10 at Γ, without spin. A cell counts as relaxed if no force is over 0.15 eV/Å. A learned potential proposes how the ions follow a strain or a field, and directions in which it slides are pinned. That can leave one cell's modulus a fifth too high. The moduli are Voigt's averages, an upper bound. Neighbours are counted within 0.4 Å of the sum of their covalent radii but not across four-membered rings, and their means are over the atoms. The mean bond length averages each kind of bond's median. The formation energy is from the elements' crystals, in the same build and at the same cutoff but on their own k-meshes, with no correction. The electrons' responses are plain r²SCAN's. ε∞ and the Born charges are by perturbation theory, on a shifted 2×2×2 mesh. The spectrum is the DFT code's, of independent electrons on a 2×2×2 mesh, with the empty bands raised by HSE06's shift. Tauc's line is fitted where α is 100,000 to 400,000 per cm. The index is at 1550 nm, from that spectrum alone. The index leaves out the defects' absorption, below the Tauc gap or under 0.25 eV in r²SCAN. From that cut up to the foot of the range of Tauc's fit, or to 0.2 eV above the cut if that is higher, ε₂ is capped by a curve of Tauc's form, (1 − cut/E)², which is scaled to meet the spectrum there, so that ε₂ falls to zero with no step. That shape is a choice. The index's standard error holds the cut and the cap still. A nearly gapless cell's index can be a fifth from the others'. In plain r²SCAN the mean gap of the cells is 0.89 eV at Γ, but 0.75 eV on the spectrum's mesh, so a gap at Γ can overstate a cell's band gap.", "check_against_measurements": "None of these values has been checked against measurements.", "density_g_per_cm3": {"mean": 4.554, "standard_error": 0.031, "cells": 4}, "youngs_modulus_gpa": null, "refractive_index": {"mean": 2.785, "standard_error": 0.023, "cells": 4}, "static_dielectric_constant": {"mean": 13.123, "standard_error": 0.699, "cells": 4}, "tauc_gap_ev": {"mean": 1.371, "standard_error": 0.039, "cells": 4}, "mean_coordination": {"mean": 2.42, "standard_error": 0.008, "cells": 4}, "mean_bond_length_angstrom": {"mean": 2.431, "standard_error": 0.001, "cells": 4}, "formation_energy_ev_per_atom": {"mean": -0.136, "standard_error": 0.002, "cells": 4}, "reuss_lower_bound_on_youngs_modulus_gpa": null, "neighbours": {"Ga": {"Se": {"number": 4.0, "median_distance_angstrom": 2.421}}, "Sb": {"Se": {"number": 3.036, "median_distance_angstrom": 2.629}}, "Se": {"Ga": {"number": 0.537, "median_distance_angstrom": 2.421}, "Sb": {"number": 0.259, "median_distance_angstrom": 2.629}, "Se": {"number": 1.36, "median_distance_angstrom": 2.364}}}, "spectrum": {"note": "Near and below the gap it includes the defect states that so fast a quench leaves. There one cell's transition can dominate, and so coarse a mesh can exaggerate it.", "photon_energy_ev": [0.4, 0.9, 1.4, 1.9, 2.4, 2.9, 3.4, 3.9, 4.4], "epsilon_2": [0.0, 0.0, 0.715, 1.771, 4.651, 6.715, 8.254, 8.55, 8.357]}, "each_cells_hse06_gap_between_levels_at_gamma_ev": [1.543, 1.169, 1.049, 1.72], "hse06_shift_of_the_spectrum_ev": 0.533, "each_cells_refractive_index": [2.843, 2.733, 2.788, 2.775], "notes_on_the_results": {"why_null": "Values of youngs_modulus_gpa and reuss_lower_bound_on_youngs_modulus_gpa that aren't known to be sound are left out.", "remarks": ["HSE06's highest filled and lowest empty levels at Γ may be a defect's.", "HSE06's shift is how much further apart it puts the six levels on each side of the gap, on average, than r²SCAN does.", "Tauc's line is fitted to the cells' mean r²SCAN spectrum of independent electrons, raised by HSE06's shift, where α is 100,000 to 400,000 cm⁻¹.", "The cells that have a spectrum have a mean density of 4.554 g/cm³.", "The index depends on the place and the shape of its cut. With a linear ramp from 0.2 eV below the cut to 0.2 eV above it, in place of the cap, it would be 2.803."]}, "run_times": ["melt and quench on a learned NEP in LAMMPS, and an anneal on PET-MAD-S 1.6, of which only 4 hot melts are used here, 6 runs (100 atoms): 1,021 to 1,229 s each on 4 vCPUs (AMD EPYC).", "r²SCAN+rVV10 dynamics in the DFT code, for one of a quench's four stages, 16 runs (100 atoms): 197 to 403 s each on one H100.", "r²SCAN+rVV10 relaxation, 4 runs (100 atoms): 180 to 300 s each on 8 vCPUs (Intel Xeon).", "r²SCAN optical spectrum and HSE06 levels in the DFT code, 4 runs (100 atoms): 99 to 440 s each on 16 vCPUs (AMD EPYC, Intel Xeon).", "r²SCAN+rVV10 elastic constants in the DFT code, with the ions' moves proposed by the learned potential PET-MAD-S 1.6, 4 runs (100 atoms): 261 to 904 s each on 16 vCPUs (AMD EPYC, Intel Xeon).", "r²SCAN response to a field in the DFT code, 4 runs (100 atoms): 21 to 37 s each on one H100.", "r²SCAN+rVV10 force constants in the DFT code, along moves proposed by the learned potential PET-MAD-S 1.6, 4 runs (100 atoms): 124 to 482 s each on 16 vCPUs (AMD EPYC, Intel Xeon)."]}